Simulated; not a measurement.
{"formula": "LaFe2Ga2C", "space_group": "P4/mmm", "property": "electric field gradients and quadrupole couplings", "method": {"name": "r²SCAN", "program": "dft", "known_error": "In our tests on 74 crystals, none a known magnet or with a U, 83 quadrupole couplings lay typically 10% from the measured ones, but small ones can be far off, and in four salts with nearly degenerate d orbitals Fe's Mössbauer splittings were mostly 1.6 to 3 times too large."}, "notes": ["The gradients are for atoms at rest. Vzz is the tensor's principal value of largest size. A coupling is the size of eQVzz/h, for the isotope's tabulated quadrupole moment Q (Stone, IAEA, INDC(NDS)-0833, 2021).", "The gradients are those of the magnetic state, whose order, uneven filling of the orbitals or slight distortion can give a site a gradient or an asymmetry that the structure's symmetry forbids. Where it makes a site's atoms differ, the largest is given. An NQR line leaves out the hyperfine field of that order, which would split it.", "The remaining notes are on the crystal's structure and ground state.", "r²SCAN puts the magnetic metals Cr, Fe and Co too low in energy beside many of their compounds, so one that has been made can seem unstable, most of all where that element is among its competing phases.", "r²SCAN can give a metal moments that are too large, or that the real one lacks, and can choose the wrong order."], "caution": "Some of these results are doubtful; see the notes after them.", "structure": {"cell": {"a": 4.028, "c": 5.648}, "sites": [["La", "1a", 0, 0, 0], ["Fe", "2e", 0, 0.5, 0.5], ["Ga", "2h", 0.5, 0.5, 0.2384], ["C", "1b", 0, 0, 0.5]], "relaxed_in": "r²SCAN", "starting_structure": "a calculated one from the Alexandria database"}, "values": {"sites": {"La": {"Vzz_1e21_V_per_m2": -8.56, "asymmetry": 0.0, "isotope": "139La", "quadrupole_coupling_size_MHz": 42.6, "highest_NQR_line_MHz": 9.14}, "Fe": {"Vzz_1e21_V_per_m2": -4.91, "asymmetry": 0.54}, "Ga": {"Vzz_1e21_V_per_m2": 2.31, "asymmetry": 0.0, "Vzz_axis": "along c (towards a neighbouring Ga)", "isotope": "69Ga", "quadrupole_coupling_size_MHz": 9.53, "highest_NQR_line_MHz": 4.77}, "C": {"Vzz_1e21_V_per_m2": 2.0, "asymmetry": 0.0}}}, "ground_state": {"method": "r²SCAN", "program": "dft", "energy_above_hull_meV_per_atom": 174, "magnetic_order": "antiferromagnetic"}, "notes_on_the_results": {"notes": ["By Löwdin's projections, Ga's p orbital along the axis of Vzz holds 0.74 electrons, and the two across it 0.81 each on average. These counts move charge from anions to cations, so they compare only between sites with like neighbours, and to about 0.03 electron. In our tests an imbalance of under 0.2 electron followed the gradient poorly.", "At La, Fe and C, a coarser mesh of k-points may change the gradient by up to a quarter, or by 0.04 × 10²¹ V/m² where it is small."]}, "run_times": {"this_property": ["r²SCAN single point with electric field gradients, 2 runs (12 atoms, spin-polarised): 10 s (432 k-points) and 15 s (968 k-points) on 16 vCPUs (AMD EPYC).", "r²SCAN single point (12 atoms, 432 k-points, spin-polarised): 16 s on 16 vCPUs (AMD EPYC).", "Together these used 11 vCPU-minutes."]}}